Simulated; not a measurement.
{"formula": "CsRbZrO3", "space_group": "C2/c", "property": "Bader charges", "method": {"name": "r²SCAN, with Bader's analysis of the density", "program": "our DFT code", "known_error": "In our tests on over 100 crystals, our DFT code's and VASP's mean charges of an element differed by 0.01 e in the median, and by about 0.3 e at most, in perchlorates, where our DFT code's match a calculation with all the electrons."}, "notes": ["A Bader charge is not an oxidation state: in a salt it's usually smaller, and in an alloy it also counts how the atoms share the space.", "Our own script averages the atoms' charges, and gives any maximum of the density on a bond between two like atoms of a non-metal or metalloid to those atoms.", "The remaining notes are on the crystal's structure and ground state.", "The gap in r²SCAN is typically 20 to 30% too narrow, by our tests."], "values": {"mean_charges_e": {"Cs": 0.84, "Rb": 0.83, "Zr": 2.5, "O": -1.39}, "mean_basin_volumes_Å3": {"Cs": 36.6, "Rb": 24.8, "Zr": 11.8, "O": 18.5}}, "structure": {"cell": {"a": 6.682, "b": 12.991, "c": 5.969, "beta": 96.25}, "sites": [["Cs", "4e", 0, 0.2511, 0.25], ["Rb", "4e", 0, 0.5865, 0.25], ["Zr", "4e", 0, 0.9506, 0.25], ["O", "4e", 0, 0.802, 0.25], ["O", "8f", 0.1946, 0.0196, 0.4977]], "relaxed_in": "r²SCAN", "starting_structure": "a calculated one from the Alexandria database"}, "ground_state": {"method": "r²SCAN", "program": "our DFT code", "energy_above_hull_meV_per_atom": 11, "magnetic_order": "none"}, "run_times": {"this_property": ["Our DFT code, r²SCAN single point with Bader charges (12 atoms, 160 k-points): 40 s on 4 vCPUs (Intel Xeon)."]}}